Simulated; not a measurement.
{"subject": "Diffusion of one W adatom on Al(111) with In in a quarter of its top layer", "series": ["Adatoms on Al(111) with In in a quarter of its top layer, in which the adatom changes", "W adatoms on Al(111), with a solute in a quarter of its top layer, in which the solute changes"], "substrate": "The cell has Al₆₀In₄ and one adatom, in 11.28 × 11.28 Å at 60°, and is 22.4 Å high. It was cut from the fcc crystal (a = 3.990 Å in r²SCAN+rVV10), with close-packed rows along x, and its lowest 32 atoms are held. The added element's arrangement is a chosen model, p(2×2), and wasn't compared with others, such as mixed, clustered or misfitted ones. The clean slab was relaxed in each semilocal method, also from one random shake, which found nothing lower by over 0.02 eV. No other reconstruction was tried, whatever the real face does.", "method": {"r²SCAN+rVV10": "Plane-wave PAW in the DFT code, with a cutoff of 450 eV (the middle of a smooth one), 3 × 3 k-points centred on Γ, Gaussian smearing of 0.15 eV extrapolated to zero, and a dipole correction. Spin is collinear, with a free moment. Each site and saddle is converged to 0.03 eV/Å on DFT's own forces, and each saddle's DFT curvature along its path is negative or nearly zero, unless a doubt says otherwise. Forces had an SCF tolerance of 1e-6 eV an atom, which is looser than the default. Each energy had the default, and the program's search for lower electronic states.", "PBEsol": "Converged in the same way at its own lattice constant (+0.6%), with a cutoff of 420 eV. Its points began at r²SCAN+rVV10's, and it had no search of its own for other sites or paths.", "RPBE": "Converged in the same way at its own lattice constant (+1.9%), with a cutoff of 420 eV. r²SCAN+rVV10's points didn't give its barriers, so it had a search of its own, from those paths.", "search": "The learned potential PET-MAD-S v1.6.0, corrected to this case's 59 r²SCAN+rVV10 points, proposed the structures. From 8 unlike places it found 3 sites and traced 3 paths between sites, and 5 exchanges with one surface atom, of which DFT followed the lowest if it came within about 0.6 eV of the hops. Every energy here is DFT's, but which sites a saddle joins, and the stability of each point in other directions, rest on that corrected potential.", "left_out": "The energies have no zero-point or thermal part, and no spin–orbit coupling. The cell is neutral, and the surface has no defects but those named."}, "known_errors": ["No measurement on a strained, capped, alloyed or partly covered metal was compared. Against 87 measured barriers on flat faces, mostly of metals, r²SCAN+rVV10's median error is 26% (0.08 eV), more often too high than too low, which misses our mark of 20%. Between cases that share an adatom or a substrate and differ by over 0.1 eV, it has the right order in 169 of 186 pairs, with a mean error of 47% of the mean difference. The measurements have errors too, and those of different laboratories sometimes differ severalfold. On the 67 that all three have, the median errors are 25% in r²SCAN+rVV10, 26% in PBEsol and 19% in RPBE.", "Against 26 measured adsorption energies of metal atoms, nearly all on metals, r²SCAN+rVV10's median error is 26% (0.53 eV; always guessing the measured median gives 15%), and it binds too strongly in 21. That misses our mark of 10%.", "A harder search from other starts, begun on another potential, was made for 24 random cases of this sort. It changed none of 31 barriers by over 0.03 eV, and 2 more had a value in only one of the searches. Rearranged structures are only met by chance, and it met one over 0.1 eV below the usual search's lowest in 1 of those cases. In one its lowest site was 1.6 eV (20%) higher.", "In 15 random cases on flat metals, two more layers with a finer k-mesh and more vacuum changed barriers by a mean of 0.01 eV (2% of their mean size) and at most 0.03 eV, and adsorption energies by a mean of 0.04 eV (1% or less of their mean size) and at most 0.14 eV. In 1 case the larger cell gave no barrier. In one more the two cells' lowest sites were unlike structures, 2.8 eV apart.", "In 11 random cases on flat metals, a wider cell changed barriers by a mean of 0.01 eV (3% of their mean size) and at most 0.07 eV, and adsorption energies by a mean of 0.04 eV (1% of their mean size) and at most 0.11 eV. In one more the two cells' lowest sites were unlike structures, 1.1 eV apart."], "meanings": "An adsorption energy is from the clean slab and the free atom, and is negative where the atom binds. A barrier for hopping is the highest saddle on the lowest route that was found from the adatom's lowest site to a copy of it, less that site's energy. A structure counts as rearranged, and not as a site, if an atom of the slab has left its place, or if the adatom lies over 2 Å below where it would touch the slab from above (by covalent radii). In an exchange the adatom takes a surface atom's place, and that atom becomes the adatom. Its barrier also counts from the lowest site.", "doubts": ["Some of these results are doubtful; see the notes after them."], "energies_eV": {"barrier for hopping, in the easiest direction": {"RPBE": 0.763}, "barrier for exchange with a surface atom": {"r²SCAN+rVV10": 0.717, "PBEsol": 0.673, "RPBE": 0.693}, "adsorption energy": {"r²SCAN+rVV10": -4.716, "PBEsol": -5.666, "RPBE": -4.508}, "energy after an exchange, from the adatom's lowest site": {"r²SCAN+rVV10": -3.227}, "adsorption energy in the rearranged structure": {"r²SCAN+rVV10": -7.619}}, "not_found": ["The barrier for hopping in the easiest direction isn't given in r²SCAN+rVV10 and PBEsol, as r²SCAN+rVV10's lowest route shares its saddle with a downhill exchange, so the atom may be trapped on the way. That route's top lies 0.72 and 0.67 eV above the site."], "agreement_between_methods": ["The adsorption energy spans 1.158 eV among these 3 methods, or 23% of their mean size.", "They agree on the sign of each energy that more than one of them gives."], "rates_per_second": {"about": "At 25, 100, 250 and 400 °C, for crossing one copy of that saddle from the site that its barrier counts from, by transition-state theory with no tunnelling or recrossing. The prefactors haven't been checked against measurements, and an error of 0.1 eV in a barrier changes a rate 49-fold at 25 °C and 5.6-fold at 400 °C.", "hopping, in the easiest direction": {"prefactor": "6.2e12, 7.8e12, 1.1e13, 1.4e13 (assumed to be kT/h, so these rates may be tenfold off or more)", "RPBE": "7.9e-1, 3.9e2, 4.9e5, 2.7e7"}, "exchange with a surface atom": {"prefactor": "6.2e12, 7.8e12, 1.1e13, 1.4e13 (assumed to be kT/h, so these rates may be tenfold off or more)", "r²SCAN+rVV10": "4.7e0, 1.6e3, 1.3e6, 6.0e7", "PBEsol": "2.6e1, 6.3e3, 3.6e6, 1.3e8", "RPBE": "1.2e1, 3.4e3, 2.3e6, 9.1e7", "fastest_over_slowest": "5.5, 3.9, 2.7, 2.1"}}, "routes_in_r²SCAN+rVV10": {"barrier for exchange with a surface atom": "On the corrected potential the In atom that is pushed out ends 6.7 Å from where the adatom was."}, "sites_and_saddles_in_r²SCAN+rVV10": {"lowest site": {"place": "an hcp hollow (above an atom of the second layer)", "nearest_neighbours_A": "3 Al at 2.51, 3 In at 2.93", "height_over_the_clean_slab's_outermost_atom_A": 0.55, "most_displaced_atom_of_the_slab": "In, by 0.46 Å", "adatom's_Hirshfeld_moment_muB": 1.13, "cell's_moment_muB": 1.31, "change_in_the_work_function_eV": -0.02, "atoms_around_the_adatom_A": "W 0.00 0.00 0.00; Al 1.51 0.87 -1.81; Al 0.00 -1.74 -1.81; Al -1.51 0.87 -1.81; In 0.00 2.92 -0.24; In 2.53 -1.46 -0.25; In -2.53 -1.46 -0.24; Al 0.00 0.00 -4.07"}, "saddle of the hop, whose barrier isn't given": {"energy_over_the_lowest_site_eV": 0.717, "place": "0.7 Å from the site atop an atom", "nearest_neighbours_A": "1 Al at 2.38, 1 Al at 2.58, 1 Al at 2.68, 1 In at 2.83, 1 In at 2.93", "height_over_the_clean_slab's_outermost_atom_A": 0.48, "most_displaced_atom_of_the_slab": "Al, by 0.66 Å", "adatom's_Hirshfeld_moment_muB": 1.48, "cell's_moment_muB": 1.58, "change_in_the_work_function_eV": -0.04, "adatom's_rough_share_of_the_motion_along_the_path": 0.41, "atoms_around_the_adatom_A": "W 0.00 0.00 0.00; Al 0.58 0.84 -2.15; Al -1.23 -1.67 -1.53; Al 1.52 -1.71 -1.38; In -2.76 0.56 -0.27; In 2.84 0.70 -0.12; Al -1.15 2.83 -1.45; Al 1.63 3.28 -1.62; Al -1.20 -0.16 -3.99"}, "end of the exchange": {"energy_over_the_lowest_site_eV": -3.227, "nearest_neighbours_A": "1 Al at 2.62, 2 Al at 2.63, 4 Al at 2.74, 2 Al at 2.75", "height_over_the_clean_slab's_outermost_atom_A": -1.43, "most_displaced_atom_of_the_slab": "In, by 3.68 Å, with its neighbours 1 Al at 2.95, 2 Al at 3.03, 2 In at 3.35 Å", "adatom's_Hirshfeld_moment_muB": 0.0, "change_in_the_work_function_eV": -0.02, "atoms_around_the_adatom_A": "W 0.00 0.00 0.00; Al 0.00 1.62 -2.06; Al 1.41 -0.81 -2.07; Al -1.41 -0.81 -2.07; Al 1.38 -2.36 0.24; Al -1.37 2.36 0.30; Al 1.36 2.36 0.30; Al -1.37 -2.36 0.24; Al -2.73 0.01 0.27; Al 2.73 0.01 0.27; Al 2.85 1.64 -2.05; Al -2.86 1.64 -2.05; Al 0.00 -3.29 -2.07"}, "rearranged structure": {"energy_over_the_lowest_site_eV": -2.903, "nearest_neighbours_A": "1 Al at 2.67, 1 Al at 2.68, 1 Al at 2.69, 1 Al at 2.73, 1 Al at 2.74, 1 Al at 2.75, 1 In at 2.77, 1 Al at 2.77, 1 Al at 2.78, 1 In at 2.94", "height_over_the_clean_slab's_outermost_atom_A": -1.34, "most_displaced_atom_of_the_slab": "Al, by 2.77 Å, with its neighbours 2 Al at 2.74, 1 W at 2.74, 1 Al at 2.79, 1 Al at 2.80 Å", "adatom's_Hirshfeld_moment_muB": 0.07, "cell's_moment_muB": 0.19, "change_in_the_work_function_eV": -0.12, "atoms_around_the_adatom_A": "W 0.00 0.00 0.00; Al 1.37 -0.82 -2.14; Al -0.04 1.59 -2.15; Al -1.44 -0.85 -2.11; Al 2.73 0.01 0.17; Al 1.36 2.38 0.14; Al -1.38 2.37 0.14; In 0.13 0.57 2.70; Al 1.36 -2.40 0.15; Al -2.77 0.00 0.14; In -1.44 -2.44 0.79; Al 2.82 1.63 -2.18; Al -0.04 -3.29 -2.15; Al -2.91 1.65 -2.13"}}, "in_the_other_searches": {"RPBE": {"lowest site": {"place": "an hcp hollow (above an atom of the second layer)", "nearest_neighbours_A": "3 Al at 2.52, 3 In at 2.97", "size_of_the_adatom's_moment_muB": 0.29}, "saddle of the easiest hop": {"place": "0.6 Å from a bridge", "nearest_neighbours_A": "1 Al at 2.41, 1 Al at 2.57, 1 Al at 2.67, 1 In at 2.86, 1 In at 3.01", "size_of_the_adatom's_moment_muB": 0.22}}}, "clean_surface": {"work_function_eV": {"r²SCAN+rVV10": 4.18, "PBEsol": 4.08, "RPBE": 3.89}}, "free_atom": {"moment_muB": {"r²SCAN+rVV10": 6.0, "PBEsol": 6.0, "RPBE": 6.0}, "note": "Each is that method's lowest state, while the real atom has 4 unpaired electrons (by ASE's table)."}, "notes_on_the_results": {"doubts": ["The search in RPBE ended with a site or path that DFT hadn't converged and that might change a barrier.", "In RPBE the routes are those of an earlier round of the search. The last round's corrected potential lost one of them, or put its site or top at a point that DFT hadn't converged, within 0.1 eV.", "RPBE converged on a lower saddle than the one given, which the search's last paths don't include, so it may have missed a lower route.", "The search met a structure in which the atom has gone beneath the surface, or displaced or reacted with its atoms, and which is 2.90 eV lower in r²SCAN+rVV10 and 3.08 eV lower in RPBE. So any barriers are those of a metastable adatom, and the barrier to that structure, which wasn't calculated, may be lower.", "The methods give the adatom unlike spins at its lowest site, with 1.1 μB in r²SCAN+rVV10, 0.0 μB in PBEsol and 0.3 μB in RPBE."]}, "run_times": ["r²SCAN+rVV10 relaxation of a bulk metal in the DFT code (1 atoms): 7 s on 8 vCPUs (AMD EPYC).", "r²SCAN+rVV10 relaxation of a clean slab (64 atoms): 98 s on 16 vCPUs (AMD EPYC).", "search for sites and paths on the learned potential PET-MAD-S v1.6.0 (65 atoms): 842 s on 8 vCPUs (AMD EPYC).", "r²SCAN+rVV10 single points that steer the search in the DFT code, 15 runs (65 atoms): 55 to 175 s each on 16 vCPUs (AMD EPYC, AMD EPYC 9755, Intel Xeon, Intel Xeon 6975P-C).", "search for sites and paths on the learned potential PET-MAD-S v1.6.0, corrected to the DFT points so far, 24 runs (65 atoms): 550 to 1,976 s each on 8 vCPUs (AMD EPYC, Intel Xeon).", "r²SCAN+rVV10 points that settle a minimum, and its search for lower states, in the DFT code, 3 runs (65 atoms): 171 to 342 s each on 16 vCPUs (AMD EPYC, Intel Xeon).", "r²SCAN+rVV10 points that settle a saddle, and its search for lower states, in the DFT code, 4 runs (65 atoms): 209 to 426 s each on 16 vCPUs (AMD EPYC, Intel Xeon).", "r²SCAN+rVV10 single point of a clean slab, with the search for lower states, in the DFT code (64 atoms): 115 s on 16 vCPUs (AMD EPYC).", "r²SCAN+rVV10 states of a free atom in the DFT code (1 atoms): 31 s on 8 vCPUs (AMD EPYC).", "PBEsol relaxation of a bulk metal in the DFT code (1 atoms): 5 s on 8 vCPUs (AMD EPYC).", "PBEsol relaxation of a clean slab, 2 runs (64 atoms): 16 to 139 s each on 16 vCPUs (Intel Xeon, Intel Xeon 6975P-C).", "PBEsol single point of a clean slab, with the search for lower states, in the DFT code (64 atoms): 109 s on 16 vCPUs (Intel Xeon 6975P-C).", "PBEsol states of a free atom in the DFT code (1 atoms): 13 s on 8 vCPUs (AMD EPYC).", "PBEsol points that settle a minimum, and its search for lower states, in the DFT code (65 atoms): 114 s on 16 vCPUs (AMD EPYC).", "PBEsol points that settle a saddle, and its search for lower states, in the DFT code, 2 runs (65 atoms): 309 to 319 s each on 16 vCPUs (AMD EPYC, Intel Xeon).", "RPBE relaxation of a bulk metal in the DFT code (1 atoms): 6 s on 8 vCPUs (AMD EPYC).", "RPBE relaxation of a clean slab, 2 runs (64 atoms): 19 to 105 s each on 16 vCPUs (Intel Xeon, Intel Xeon 6975P-C).", "RPBE single point of a clean slab, with the search for lower states, in the DFT code (64 atoms): 91 s on 16 vCPUs (AMD EPYC).", "RPBE states of a free atom in the DFT code (1 atoms): 13 s on 8 vCPUs (AMD EPYC).", "RPBE points that settle a minimum, and its search for lower states, in the DFT code, 9 runs (65 atoms): 183 to 417 s each on 16 vCPUs (AMD EPYC, Intel Xeon).", "RPBE points that settle a saddle, and its search for lower states, in the DFT code, 9 runs (65 atoms): 128 to 992 s each on 16 vCPUs (AMD EPYC, Intel Xeon).", "RPBE single points that steer the search in the DFT code, 13 runs (65 atoms): 28 to 167 s each on 16 vCPUs (AMD EPYC, AMD EPYC 9755, Intel Xeon, Intel Xeon 6975P-C, Intel Xeon Platinum 8488C).", "RPBE points that settle a minimum, and its search for lower states, in the DFT code, 2 runs (65 atoms): 29 to 42 s each on one H100.", "RPBE points that settle a saddle, and its search for lower states, in the DFT code, 6 runs (65 atoms): 27 to 64 s each on one H100.", "RPBE single points that steer the search in the DFT code, 2 runs (65 atoms): 12 to 20 s each on one H100.", "r²SCAN+rVV10 points that settle a saddle, and its search for lower states, in the DFT code, 2 runs (65 atoms): 36 to 43 s each on one H100.", "PBEsol points that settle a minimum, and its search for lower states, in the DFT code (65 atoms): 32 s on one H100."]}